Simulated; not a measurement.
{"material": "amorphous Ge₂₇Sb₂₅Ga₁₇Te₃₁", "family": "selector and phase-change alloys", "design": {"base": "Sb", "second": "Te", "second_percent": 31, "third": "Ge", "third_percent": 27, "fourth": "Ga", "fourth_percent": 17}, "nominal_atomic_percent": {"Ga": 17.0, "Ge": 27.0, "Sb": 25.0, "Te": 31.0}, "method": "One cell of this glass, which learned potentials quenched from the melt and DFT then relaxed. One cell's values scatter about the glass's. The melts were cooled under a load, which was chosen to bring six trial glasses near their measured densities. So fast a quench leaves more disorder than a real glass has, and the composition may really crystallise or unmix. The cells were relaxed in r²SCAN+rVV10 at one k-point, without spin, first by VASP and then more tightly by our DFT code, which moved this cell's atoms by up to 0.46 Å. The density, the neighbours, the spectrum and HSE06's levels are our DFT code's, of the cells as it left them. The moduli, the formation energy and any dielectric constant are VASP's, of the cells as VASP had left them. A cell counts as relaxed if no force is over 0.15 eV/Å. A learned potential proposes how the ions follow a strain or a field, and directions in which it slides are pinned. That can leave one cell's modulus a fifth too high. The moduli are Voigt's averages, an upper bound. Neighbours are counted within 0.4 Å of the sum of their covalent radii but not across four-membered rings, and their means are over the atoms. The mean bond length averages each kind of bond's median. The formation energy is from the elements' crystals and molecules, whose runs had their own cutoff and k-meshes, with no correction. The electrons' responses are plain r²SCAN's. The spectrum is our DFT code's, of independent electrons on a 2×2×2 mesh, with the empty bands raised by HSE06's shift. Tauc's line is fitted where α is 100,000 to 400,000 per cm. The index is at 1550 nm, from that spectrum alone. The index leaves out the defects' absorption, below the Tauc gap or under 0.25 eV in r²SCAN. A nearly gapless cell's index can be a fifth from the others'. The gap between a cell's HSE06 levels is left out where its gap at Γ in r²SCAN+rVV10 is under 0.25 eV, as such a cell may have a lower state with spin.", "check_against_measurements": {"summary": "Against measurements on chalcogenide films and glasses, this method's mean error, and its root-mean-square error in a change, were: density 3% low and 4% (32 cases, and 1 with no value); Young's modulus 14% low and 20% (32 cases); index 7% high and 11% (18 cases); dielectric constant κ 4% high and 24% (8 cases, and 2 with no value); Tauc gap 22% low and 29% (27 cases). Over amorphous materials of all sorts, they were 1% high and 2% for 50 bond lengths, and 1% high and 13% for 53 coordination numbers. Between like materials the Tauc gap did no better than predicting no change. There were too few cases to judge dielectric constant κ. No formation energy or thermal conductivity was compared. The check didn't have our DFT code's relaxation, spectra and levels, so the errors with those are untested.", "properties": {"density": {"bar": "met", "least_change_taken_as_resolved": "10%"}, "Young's modulus": {"bar": "missed, with an error in a change of 20%, against a bar of 13% and 44% for predicting no change", "least_change_taken_as_resolved": "22%"}, "refractive index": {"bar": "missed, with an error in a change of 11%, against a bar of 3.5% and 22% for predicting no change", "least_change_taken_as_resolved": "13%"}, "mean bond length": {"bar": "missed, with an error in a change of 2.7% among films, against a bar of 2% and 22% for predicting no change", "least_change_taken_as_resolved": "4%"}, "mean coordination number": {"bar": "missed, with an error in a change of 13% (15% among films), against a bar of 10% and 69% for predicting no change", "least_change_taken_as_resolved": "17%"}}, "failed": {"Tauc gap, between like materials": "an error in a change of 29%, against a bar of 9% and 24% for predicting no change"}}, "atoms_in_the_cell": {"Ga": 17, "Ge": 27, "Sb": 25, "Te": 31}, "density_g_per_cm3": 5.575, "youngs_modulus_gpa": null, "mean_coordination": 3.36, "mean_bond_length_angstrom": 2.672, "formation_energy_ev_per_atom": 0.002, "refractive_index": 4.555, "tauc_gap_ev": 0.431, "bulk_modulus_gpa": null, "shear_modulus_gpa": null, "hse06_gap_between_levels_at_gamma_ev": null, "failures": ["It gave no response to a field. As VASP had left it, its gap in r²SCAN is under 0.25 eV, which is too narrow for a finite field."], "structure_from_the_learned_potential": {"cubic_cell_side_angstrom": 14.389, "positions_angstrom": {"Ga": [[9.696, 13.528, 1.558], [9.511, 4.353, 11.902], [3.209, 14.086, 11.159], [0.422, 5.23, 9.17], [12.558, 1.169, 3.35], [1.611, 4.994, 14.019], [1.828, 6.633, 5.67], [6.278, 7.627, 6.071], [9.566, 10.457, 10.964], [8.326, 10.574, 7.206], [4.468, 8.92, 2.786], [7.473, 6.794, 0.612], [7.225, 0.379, 11.426], [1.002, 11.282, 12.1], [1.68, 13.578, 4.297], [8.677, 2.419, 8.808], [7.296, 13.932, 4.71]], "Ge": [[14.358, 8.529, 1.225], [1.886, 2.694, 6.17], [11.134, 4.987, 10.182], [9.32, 9.874, 13.365], [10.732, 7.819, 13.625], [2.767, 1.02, 7.706], [12.595, 7.983, 12.016], [3.595, 7.928, 9.221], [13.253, 5.789, 11.024], [12.765, 10.012, 8.459], [0.22, 10.168, 3.165], [14.176, 9.455, 13.311], [11.345, 8.898, 10.119], [10.359, 11.337, 0.612], [14.347, 3.897, 7.104], [9.365, 5.804, 13.818], [6.56, 5.827, 7.671], [12.416, 2.427, 7.031], [10.455, 7.001, 6.382], [10.325, 6.948, 8.915], [14.345, 13.274, 8.931], [11.886, 8.143, 1.413], [8.54, 9.083, 3.554], [7.197, 9.192, 0.075], [7.48, 14.287, 0.725], [8.528, 8.544, 5.922], [2.133, 1.572, 3.998]], "Sb": [[0.86, 11.099, 7.719], [4.607, 2.442, 3.157], [6.165, 1.862, 5.62], [0.881, 1.006, 0.007], [5.131, 9.477, 12.835], [6.611, 10.524, 2.392], [7.781, 6.902, 9.814], [2.16, 4.078, 10.808], [4.359, 4.614, 8.559], [1.262, 0.949, 9.841], [10.846, 11.585, 7.461], [7.724, 14.275, 8.895], [11.259, 2.487, 9.385], [10.88, 4.217, 0.946], [12.5, 14.131, 7.173], [10.89, 10.112, 2.898], [8.26, 6.463, 3.115], [5.128, 6.718, 11.947], [7.274, 2.445, 14.354], [2.266, 6.686, 12.072], [2.524, 10.43, 10.017], [5.185, 1.799, 8.472], [5.082, 5.722, 0.261], [3.631, 4.636, 5.814], [3.489, 8.109, 0.446]], "Te": [[3.088, 2.784, 0.09], [2.13, 11.898, 2.393], [13.248, 12.524, 11.163], [6.864, 12.793, 13.087], [5.421, 6.624, 3.783], [12.252, 8.976, 6.072], [12.948, 11.529, 0.145], [2.33, 9.003, 4.505], [4.599, 9.258, 7.168], [11.322, 6.128, 2.962], [10.111, 12.958, 9.984], [5.546, 14.047, 2.568], [1.12, 6.228, 1.864], [8.059, 3.867, 6.529], [9.679, 13.211, 4.147], [13.404, 13.323, 4.628], [0.273, 2.58, 2.484], [7.344, 4.023, 10.515], [1.157, 7.527, 8.108], [4.899, 1.703, 11.494], [6.399, 12.011, 6.194], [14.05, 3.775, 12.594], [4.516, 12.326, 9.763], [2.578, 12.991, 13.445], [11.035, 2.661, 4.868], [7.369, 9.937, 9.629], [13.964, 5.446, 5.095], [9.416, 1.69, 12.64], [11.743, 0.653, 0.967], [3.05, 13.101, 6.477], [8.667, 3.072, 2.319]]}}, "structure_relaxed_by_dft": {"cubic_cell_side_angstrom": 14.458, "positions_angstrom": {"Ga": [[9.692, 13.55, 1.562], [9.604, 4.347, 11.938], [3.161, 14.219, 11.205], [0.478, 5.083, 9.216], [12.651, 1.16, 3.329], [1.503, 5.006, 13.898], [1.779, 6.687, 5.773], [6.314, 7.75, 6.195], [9.636, 10.508, 11.058], [8.41, 10.818, 7.276], [4.607, 9.083, 3.144], [7.573, 6.702, 0.632], [7.276, 0.306, 11.48], [0.981, 11.382, 12.223], [1.701, 13.659, 4.284], [8.698, 2.431, 8.878], [7.239, 14.026, 4.647]], "Ge": [[14.366, 8.695, 1.184], [1.905, 2.698, 6.127], [11.224, 4.975, 10.216], [9.304, 9.834, 13.411], [10.813, 7.818, 13.618], [2.778, 1.079, 7.737], [12.69, 7.982, 12.002], [3.467, 7.978, 9.346], [13.361, 5.72, 11.104], [12.827, 10.125, 8.46], [0.196, 10.187, 3.222], [14.214, 9.509, 13.324], [11.419, 9.006, 10.163], [10.298, 11.328, 0.62], [14.394, 3.784, 7.085], [9.46, 5.785, 13.851], [6.742, 5.912, 7.711], [12.316, 2.45, 7.0], [10.434, 7.369, 6.57], [10.395, 7.013, 9.035], [0.022, 13.32, 9.019], [11.95, 8.118, 1.346], [8.641, 9.139, 3.488], [7.166, 9.088, 0.054], [7.49, 14.327, 0.681], [8.507, 8.807, 5.881], [2.207, 1.572, 3.934]], "Sb": [[0.845, 11.143, 7.763], [4.728, 2.385, 3.116], [6.138, 1.88, 5.622], [0.688, 1.143, 14.088], [4.944, 9.319, 12.994], [6.726, 10.574, 2.335], [7.85, 6.994, 9.88], [2.576, 4.161, 10.566], [4.531, 4.599, 8.471], [1.198, 1.052, 9.868], [10.916, 11.943, 7.762], [7.776, 14.32, 8.936], [11.31, 2.461, 9.429], [10.867, 4.15, 0.966], [12.723, 14.21, 7.187], [11.017, 10.121, 2.845], [8.33, 6.509, 3.152], [5.139, 6.574, 12.132], [7.293, 2.445, 14.426], [2.307, 6.62, 11.937], [2.413, 10.485, 10.107], [5.238, 1.728, 8.533], [5.263, 5.46, 0.326], [3.596, 4.696, 5.82], [3.859, 7.899, 0.864]], "Te": [[2.939, 2.785, 14.224], [2.107, 11.893, 2.423], [13.345, 12.73, 11.308], [6.908, 12.778, 13.126], [5.541, 6.707, 3.914], [12.437, 8.964, 6.11], [12.887, 11.562, 0.01], [2.295, 9.083, 4.602], [4.567, 9.282, 7.315], [11.458, 6.079, 2.911], [10.198, 13.09, 10.24], [5.522, 14.091, 2.509], [1.486, 6.508, 1.658], [8.111, 3.848, 6.555], [9.642, 13.316, 4.164], [13.473, 13.361, 4.588], [0.305, 2.502, 2.349], [7.42, 4.092, 10.566], [1.034, 7.495, 8.209], [4.985, 1.682, 11.511], [6.414, 12.021, 6.128], [13.532, 4.181, 13.245], [4.457, 12.342, 9.934], [2.485, 13.221, 13.565], [11.022, 2.622, 4.783], [7.459, 10.079, 9.657], [14.048, 5.393, 5.08], [9.436, 1.676, 12.701], [11.837, 0.486, 0.984], [3.067, 13.252, 6.495], [8.587, 2.989, 2.386]]}}, "structure_as_vasp_had_left_it": {"cubic_cell_side_angstrom": 14.427, "positions_angstrom": {"Ga": [[9.675, 13.56, 1.57], [9.612, 4.321, 11.934], [3.135, 14.202, 11.196], [0.484, 5.073, 9.208], [12.637, 1.174, 3.335], [1.484, 5.031, 13.984], [1.78, 6.669, 5.735], [6.221, 7.685, 6.119], [9.624, 10.465, 11.027], [8.318, 10.743, 7.263], [4.507, 9.01, 2.872], [7.549, 6.71, 0.597], [7.265, 0.298, 11.445], [0.995, 11.349, 12.236], [1.733, 13.64, 4.267], [8.689, 2.399, 8.853], [7.204, 14.03, 4.668]], "Ge": [[14.373, 8.627, 1.266], [1.919, 2.686, 6.124], [11.214, 4.944, 10.201], [9.387, 9.847, 13.411], [10.848, 7.81, 13.615], [2.756, 1.072, 7.757], [12.709, 7.974, 11.988], [3.449, 7.927, 9.338], [13.345, 5.704, 11.094], [12.726, 10.1, 8.351], [0.224, 10.191, 3.258], [14.259, 9.444, 13.354], [11.412, 8.968, 10.131], [10.364, 11.366, 0.624], [14.379, 3.774, 7.082], [9.466, 5.779, 13.836], [6.678, 5.884, 7.69], [12.306, 2.446, 6.994], [10.379, 7.205, 6.511], [10.387, 6.971, 8.997], [0.001, 13.284, 9.035], [11.941, 8.123, 1.401], [8.574, 9.126, 3.444], [7.246, 9.097, 14.421], [7.471, 14.321, 0.685], [8.452, 8.7, 5.85], [2.232, 1.587, 3.916]], "Sb": [[0.807, 11.108, 7.738], [4.741, 2.422, 3.064], [6.065, 1.9, 5.633], [0.735, 1.131, 14.074], [5.235, 9.416, 12.704], [6.662, 10.563, 2.281], [7.846, 6.935, 9.864], [2.526, 4.178, 10.657], [4.471, 4.615, 8.553], [1.16, 1.079, 9.888], [10.812, 11.925, 7.651], [7.727, 14.271, 8.887], [11.299, 2.42, 9.427], [10.896, 4.152, 0.987], [12.693, 14.189, 7.184], [10.964, 10.121, 2.904], [8.283, 6.47, 3.151], [5.143, 6.612, 12.002], [7.275, 2.482, 14.394], [2.279, 6.707, 12.041], [2.387, 10.449, 10.088], [5.207, 1.736, 8.562], [5.158, 5.638, 0.293], [3.615, 4.697, 5.867], [3.584, 8.064, 0.533]], "Te": [[2.969, 2.808, 14.25], [2.165, 11.85, 2.427], [13.302, 12.67, 11.33], [6.893, 12.752, 13.113], [5.446, 6.687, 3.813], [12.426, 8.776, 6.059], [12.974, 11.532, 0.109], [2.35, 9.063, 4.591], [4.552, 9.264, 7.324], [11.395, 6.09, 2.961], [10.165, 13.027, 10.164], [5.505, 14.078, 2.507], [1.459, 6.433, 1.825], [8.072, 3.821, 6.53], [9.616, 13.324, 4.181], [13.465, 13.343, 4.58], [0.315, 2.516, 2.35], [7.421, 4.056, 10.557], [1.008, 7.479, 8.17], [4.974, 1.684, 11.526], [6.371, 11.914, 5.999], [13.53, 4.123, 13.207], [4.416, 12.332, 9.886], [2.53, 13.177, 13.563], [10.994, 2.628, 4.787], [7.382, 10.004, 9.706], [14.052, 5.319, 5.011], [9.425, 1.647, 12.68], [11.825, 0.517, 0.983], [3.079, 13.225, 6.499], [8.584, 2.977, 2.388]]}}, "notes_on_the_results": {"why_null": "Values of hse06_gap_between_levels_at_gamma_ev that aren't known to be sound are left out. Values of youngs_modulus_gpa, bulk_modulus_gpa and shear_modulus_gpa that aren't known to be sound are left out."}, "run_times": ["melt and quench on a learned NEP in LAMMPS, and an anneal on PET-MAD-S 1.6, 6 runs (100 atoms): 735 to 1,017 s each on 4 vCPUs (AMD EPYC, Intel Xeon).", "r²SCAN+rVV10 relaxation in our DFT code, 6 runs (100 atoms): 65 to 126 s each on 8 vCPUs (AMD EPYC).", "r²SCAN optical spectrum and HSE06 levels in our DFT code, 6 runs (100 atoms): 120 to 184 s each on 16 vCPUs (AMD EPYC, Intel Xeon)."]}